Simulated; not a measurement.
{"formula": "Na3La2(BO3)3", "space_group": "Amm2", "property": "orbital make-up of the electronic states", "method": {"name": "r²SCAN, with Löwdin's projections of the states", "program": "our DFT code", "known_error": "In our tests on 61 crystals, our DFT code and VASP agreed within 0.05 eV on a centre and 1 point on a share nine times in ten, but another choice of orbitals often changes a share by 10 to 60% of itself, and typically moves a centre by 0.1 eV, or by 0.3 for an early metal's d and 0.7 for a metal's p."}, "notes": ["Our DFT code projects the states on free atoms' orbitals, made orthogonal by Löwdin's method, and our own script averages over energy, so counts and shares are approximate.", "A shell's centre is the mean energy of the middle 80% of its filled states, over all its element's atoms, and its marks are the means around their 10% and 90% points. Its count includes its share of the bonds, so a formally empty shell has one too.", "What a shell has below the lowest energy that is counted, as in the 2s bands of N, O and F, is left out, so its count can be short.", "Energies are from the valence-band top, and states are counted down to −12 eV. A shell may have gaps between its marks, so its centre is a mean and needn't be a level. Weight in a distant band can pull a mark far out, and the centre too.", "The shares of the highest filled and the lowest empty state are means over any states that are degenerate with them. Those within 0.3 eV can differ, since a flatter band nearby can outweigh that state.", "The d shell of La is wide enough to take in part of the neighbours' states, so its weight in the filled states can be too high.", "The f shell of La is empty in the free atom, so its count is mixed in from other states, and its weight in the filled states depends much on the projection.", "r²SCAN puts the empty f levels of La too low, so their share of the lowest empty states can be too high.", "The remaining notes are on the crystal's structure and ground state.", "The gap in r²SCAN is typically 20 to 30% too narrow, by our tests."], "caution": "Some of these results are doubtful; see the notes after them.", "values": {"filled_shells": {"La 5d": {"electrons_per_atom": 1.1, "centre_eV": -2.7, "lower_mark_eV": -5.1, "upper_mark_eV": -0.6}, "La 4f": {"electrons_per_atom": 0.2, "centre_eV": -1.68, "lower_mark_eV": -4.5, "upper_mark_eV": -0.3}, "B 2p": {"electrons_per_atom": 1.0, "centre_eV": -3.9, "lower_mark_eV": -4.6, "upper_mark_eV": -3.0}, "O 2p": {"electrons_per_atom": 4.9, "centre_eV": -2.19, "lower_mark_eV": -4.9, "upper_mark_eV": -0.5}}, "shares_within_0.3_eV_of_the_valence_band_top_percent": {"O 2p": 92, "La 5d": 4, "La 4f": 2, "the rest": 2}, "shares_within_0.3_eV_of_the_conduction_band_bottom_percent": {"La 5d": 7, "La 4f": 7, "O 2p": 3, "B 2p": 1, "the rest": 82}, "shares_of_the_highest_filled_state_percent": {"O 2p": 94, "La 4f": 3, "La 5d": 2, "the rest": 1}, "shares_of_the_lowest_empty_state_percent": {"La 5d": 7, "La 4f": 5, "O 2p": 1, "the rest": 86}}, "structure": {"cell": {"a": 5.145, "b": 11.321, "c": 7.293}, "sites": [["Na", "2a", 0, 0, 0], ["Na", "2a", 0, 0, 0.4152], ["Na", "2b", 0.5, 0, 0.664], ["La", "4e", 0.5, 0.2128, 0.2892], ["B", "2b", 0.5, 0, 0.0614], ["B", "4d", 0, 0.215, 0.6118], ["O", "2b", 0.5, 0, 0.252], ["O", "4d", 0, 0.1744, 0.1923], ["O", "4e", 0.5, 0.1048, 0.9691], ["O", "8f", 0.233, 0.1586, 0.5774]], "relaxed_in": "r²SCAN", "starting_structure": "a calculated one from the Materials Project"}, "ground_state": {"method": "r²SCAN", "program": "our DFT code", "energy_above_hull_meV_per_atom": 0, "magnetic_order": "none"}, "notes_on_the_results": {"notes": ["The rest of the states lies in shells that aren't named, such as most elements' outer s, or in no orbital, as between the atoms. At the conduction-band bottom it is so large that the named shells are a poor description. Most metals' empty p shells aren't projected on, so their neighbours' counts and shares take in part of that weight."]}, "run_times": {"this_property": ["Our DFT code, r²SCAN single point with density of states (17 atoms, 80 k-points, 891-point k-mesh for the density of states): 29 s on 16 vCPUs (AMD EPYC)."]}}